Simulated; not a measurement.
{"formula": "Sm(HSeO3)(SeO3)·2H2O", "space_group": "P2_12_12_1", "property": "relaxed structure and formation energy", "method": {"name": "r²SCAN+rVV10", "program": "our DFT code", "known_error": "On layered crystals in our tests, it missed measured formation enthalpies by 0.08 eV per atom and volumes by 1.9% on average. Its competing phases and elements may have used any of our builds. Put on one zero, their energies agreed within 0.13 meV per atom in nine of ten, but about one magnetic run in fifty ended in another state."}, "notes": ["DFT took every step of the relaxation. No distortion of lower symmetry was looked for, except any that an order of spins or orbitals brings, so the crystal may be unstable against one.", "The hull is built from a list of measured and predicted phases of these elements, in the same method. Most of those were relaxed by a learned potential and then loosely by DFT, which in a few left the potential's cell as it was.", "The formation energy leaves out zero-point energy, which matters with so much hydrogen.", "A label such as H1 counts that element's sites, in the structure's order.", "Sm is calculated as trivalent, with its 4f electrons held in the core, so their moment and levels are left out. Its PAW file is pslibrary's, regenerated with an added f projector that was set by agreement with VASP.", "Holding 4f in the core leaves false steps in formation energy from one lanthanide to the next. In our tests against measurement, and relative to La₂O₃, the sesquioxides in plain r²SCAN are bound too weakly by 0.4 eV for each Pr, 0.25 for Nd and 0.1 for Sm, and too strongly by up to 0.1 for Tb to Er and 0.2 for Tm. Gd's and Lu's, with 4f in the valence, are 0.15 and 0.2 too weak on that scale. The steps are smaller in alloys. The energy above the hull mostly cancels these steps. A frozen 4f shell overstates the lanthanides' contraction. In our r²SCAN tests against measured cells, insulators' volumes were typically 2% too large with Pr or Nd and 1 to 2% too small with Dy to Tm, against 0.5% too large with Y, La or Lu. Sm's empty 4f level may really lie below the conduction band, and narrow the gap.", "The gap in r²SCAN+rVV10 is usually too narrow, unless a real 4f level lies inside it."], "caution": "Some of these results are doubtful; see the notes after them.", "values": {"formation_energy_eV_per_atom": -1.475, "energy_above_hull_meV_per_atom": 6, "band_gap_eV": 4.92, "gap_is_direct": false, "least_direct_gap_eV": 4.96, "density_g_per_cm3": 3.88, "volume_Å3_per_atom": 11.79, "magnetic_order_without_4f_moments": "none", "dimensions_of_bonding": 2, "is_polar": false, "nearest_neighbours_Å": {"H–O": 0.97, "Se–O": 1.67, "Sm–O": 2.29}, "neighbours": {"Sm": "8 O at 2.29 to 2.49 Å", "H1, H2, H3 and H4": "1 O at 0.98 to 0.99 Å, facing 1 O at 1.80 to 1.91 Å (O–H···O 156 to 175°)", "H5": "1 O at 0.97 Å, facing 1 O at 2.05 Å (O–H···O 152°)", "Se1 and Se2": "3 O at 1.67 to 1.78 Å [SeO₃ trigonal pyramid]", "O1, O2 and O4": "1 Se at 1.67 to 1.70 Å and 1 Sm at 2.29 to 2.47 Å", "O3": "1 H at 0.99 Å and 1 Se at 1.78 Å", "O5": "2 H at 0.97 and 0.98 Å (104° apart)", "O6": "2 H at 0.98 Å (110° apart) and 1 Sm at 2.48 Å", "O7 and O8": "1 Se at 1.71 Å and 2 Sm at 2.39 to 2.49 Å"}, "lowest_mixture_of_other_formulas": [{"formula": "H2O", "space_group": "R-3", "share_of_atoms": 0.469, "formation_energy_eV_per_atom": -1.067, "structure_is_from": "the Materials Project"}, {"formula": "Sm2(Se2O5)2(SeO3)", "space_group": "P2_1/c", "share_of_atoms": 0.312, "formation_energy_eV_per_atom": -1.688, "structure_is_from": "the Materials Project"}, {"formula": "Sm2(SeO3)3", "space_group": "P-1", "share_of_atoms": 0.219, "formation_energy_eV_per_atom": -2.075, "structure_is_from": "the Materials Project"}], "energy_above_that_mixture_meV_per_atom": 6, "lower_form_from_a_second_start": {"space_group": "P2_12_12_1", "cell": {"a": 6.668, "b": 6.985, "c": 15.982}, "sites": [["Sm", "4a", 0.1245, 0.1171, 0.215], ["H", "4a", -0.0503, 0.7508, 0.6063], ["H", "4a", -0.1947, 0.6701, 0.9506], ["H", "4a", 0.0214, 0.4264, 0.0946], ["H", "4a", 0.0998, 0.2596, 0.0339], ["H", "4a", 0.1788, 0.0745, 0.9163], ["Se", "4a", 0.1326, 0.3208, 0.4258], ["Se", "4a", 0.1545, 0.3788, 0.7268], ["O", "4a", 0.0271, 0.8888, 0.6998], ["O", "4a", 0.0982, 0.9042, 0.0966], ["O", "4a", 0.0671, 0.2089, 0.5212], ["O", "4a", 0.1462, 0.1202, 0.366], ["O", "4a", 0.0838, 0.1653, 0.9398], ["O", "4a", 0.1035, 0.3109, 0.092], ["O", "4a", 0.1937, 0.7969, 0.2654], ["O", "4a", 0.1885, 0.4403, 0.2588]]}}, "measured": ["Measured: volume 12.03 Å³/atom (293 K, diffraction)."], "structure": {"cell": {"a": 6.717, "b": 6.994, "c": 16.064}, "sites": [["Sm", "4a", 0.124, 0.1638, 0.2184], ["H", "4a", -0.0469, 0.7153, 0.6111], ["H", "4a", -0.0116, 0.9023, 0.9508], ["H", "4a", 0.0507, 0.473, 0.0869], ["H", "4a", 0.1106, 0.2857, 0.0357], ["H", "4a", 0.2159, 0.0782, 0.9136], ["Se", "4a", 0.1362, 0.368, 0.4237], ["Se", "4a", 0.1562, 0.3262, 0.7254], ["O", "4a", 0.0282, 0.8416, 0.7034], ["O", "4a", 0.077, 0.9704, 0.1052], ["O", "4a", 0.057, 0.2825, 0.5225], ["O", "4a", 0.1321, 0.1568, 0.3718], ["O", "4a", 0.0973, 0.1396, 0.9358], ["O", "4a", 0.1286, 0.355, 0.0882], ["O", "4a", 0.1923, 0.8434, 0.2687], ["O", "4a", 0.1918, 0.4883, 0.254]], "relaxed_in": "r²SCAN+rVV10", "before_relaxation": {"source": "a calculated one from the Materials Project", "space_group": "P2_12_12_1", "cell": {"a": 6.805, "b": 7.208, "c": 17.724}, "sites": [["Sm", "4a", 0.1226, 0.0979, 0.2162], ["H", "4a", 0.018, 0.7228, 0.5827], ["H", "4a", 0.0418, 0.7662, 0.9905], ["H", "4a", 0.0528, 0.4212, 0.1132], ["H", "4a", 0.0995, 0.2618, 0.0525], ["H", "4a", 0.203, 0.2562, 0.9277], ["Se", "4a", 0.1403, 0.2886, 0.4043], ["Se", "4a", 0.1573, 0.3948, 0.7301], ["O", "4a", 0.0318, 0.8936, 0.7065], ["O", "4a", 0.0559, 0.9296, 0.1056], ["O", "4a", 0.081, 0.2002, 0.4982], ["O", "4a", 0.0876, 0.0962, 0.3519], ["O", "4a", 0.088, 0.2104, 0.9543], ["O", "4a", 0.1276, 0.304, 0.105], ["O", "4a", 0.1867, 0.7784, 0.2632], ["O", "4a", 0.1916, 0.4237, 0.2614]]}}, "notes_on_the_results": {"notes": ["The crystal's relaxation moved far from the starting structure.", "Through its 8 O, Sm shares edges with 2 Sm and 1 Se, and corners with 5 Se. Through its 3 O, Se1 shares corners with 2 Sm. Through its 3 O, Se2 shares an edge with 1 Sm, and corners with 3 Sm.", "The strongest bonds, judged by their lengths, form layers and separate H₂O groups, and the shortest contact between those is H–O at 1.80 Å. Between atoms other than H it is O–O at 2.78 Å.", "Started from a learned potential's guess instead, DFT relaxes the crystal into another form, with space group P2_12_12_1 and 11.63 Å³ per atom, which is 16 meV per atom lower, and which the energy above the hull doesn't count.", "Neighbours in that form: Sm has 8 O at 2.34 to 2.49 Å. H1, H3 and H5 have 1 O at 0.97 to 0.98 Å, and face 1 O at 1.85 to 1.96 Å (O–H···O 162 to 176°). H2 and H4 have 1 O at 0.99 to 1.00 Å, and face 1 O at 1.65 to 1.66 Å (O–H···O 177°). Se1 and Se2 have 3 O at 1.68 to 1.77 Å [SeO₃ trigonal pyramid]. O1 and O4 have 1 Se at 1.69 to 1.70 Å and 1 Sm at 2.34 to 2.42 Å. O2 has 1 H at 1.66 Å on another atom, 1 Se at 1.68 Å and 1 Sm at 2.41 Å. O3 has 1 H at 1.00 Å and 1 Se at 1.77 Å. O5 has 2 H at 0.97 Å (105° apart). O6 has 2 H at 0.98 and 0.99 Å (109° apart) and 1 Sm at 2.39 Å. O7 and O8 have 1 Se at 1.71 to 1.72 Å and 2 Sm at 2.40 to 2.49 Å.", "In that form the strongest bonds, judged by their lengths, form layers and separate H₂O groups, and the shortest contact between those is H–O at 1.65 Å. Between atoms other than H it is O–O at 2.64 Å.", "The other values and the later notes are of the crystal, and not of that form.", "The formation energy is relative to rhombohedral Sm, H₂ molecules, trigonal Se and O₂ molecules.", "No moments survive from a start with parallel spins.", "The band gap is indirect, from Γ to the zone-boundary point k = (0, 0.5, 0.5). The least direct gap lies at a point near k = (0, 0.39, 0.08). Here k is in the reciprocal axes of the conventional cell."]}, "run_times": {"relaxation_and_ground_state": ["The learned potential PET-OMat, first guess at the structure, which DFT may not use (64 atoms): 21 s on 4 vCPUs (Intel Xeon).", "Our DFT code, r²SCAN+rVV10 single point, 2 runs (64 atoms, 12 k-points, spin-polarised): 23 to 24 s each on 16 vCPUs (AMD EPYC).", "Our DFT code, r²SCAN+rVV10 relaxation, 7 runs (64 atoms): from 21 s (8 k-points, 5 steps) to 85 s (12 k-points, 19 steps) on 16 vCPUs (AMD EPYC), summing to 5.2 min.", "Our DFT code, r²SCAN+rVV10 single point with band energies, 3 runs (64 atoms, 18 k-points): from 27 s (bands at 11 k-points) to 50 s (bands at 37 k-points) on 16 vCPUs (AMD EPYC), summing to 1.9 min.", "Together these used 2.1 vCPU-hours."]}}